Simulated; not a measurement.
{"formula": "LiCuMnCl6", "space_group": "P4_2nm", "property": "relaxed structure and formation energy", "method": {"name": "r²SCAN+U (U = 1.7 eV on Mn)", "program": "dft", "known_error": "On oxides and halides with a U in our tests, it missed measured formation enthalpies by 0.03 eV per atom and volumes by 1% on average. Its competing phases and elements may have used any of our builds. Put on one zero, their energies agreed within 0.13 meV per atom in nine of ten, but about one magnetic run in fifty ended in another state."}, "notes": ["A learned potential took the relaxation's first steps, and DFT finished it. No distortion of lower symmetry was looked for, except any that an order of spins or orbitals brings, so the crystal may be unstable against one.", "The hull is built from a list of measured and predicted phases of these elements, in the same method. Most of those were relaxed by a learned potential and then loosely by DFT, which in a few left the potential's cell as it was.", "The energies of the metals with a U, and of O₂, F₂ and Cl₂, each have a shift that is fitted to measured formation enthalpies.", "A label such as Cl1 counts that element's sites, in the structure's order.", "The formation energy is relative to bcc Li, fcc Cu, Mn's fitted energy and Cl₂'s fitted energy.", "Our list of phases has no other structure of this formula, so none was compared.", "r²SCAN binds monovalent Cu in halides too weakly against divalent Cu and the metal, by 0.3 to 0.5 eV for each Cu atom in our tests against measurement. So it makes the real CuCl, CuBr and CuI unstable, and halides with less Cu too stable.", "r²SCAN+U can choose the wrong magnetic order, or give one to a crystal that really has none."], "caution": "Some of these results are doubtful; see the notes after them.", "values": {"formation_energy_eV_per_atom": -1.234, "energy_above_hull_meV_per_atom": 32, "band_gap_eV": 0.83, "gap_is_direct": false, "least_direct_gap_eV": 1.06, "density_g_per_cm3": 2.85, "volume_Å3_per_atom": 21.86, "magnetic_order": "antiferromagnetic", "kind_of_order_is_decided_in_this_method": true, "net_moment_μB_per_formula_unit": 0.0, "dimensions_of_bonding": 3, "is_polar": true, "nearest_neighbours_Å": {"Cu–Cl": 2.27, "Mn–Cl": 2.27, "Li–Cl": 2.4}, "neighbours": {"Li": "6 Cl (2 at 2.40, 2 at 2.43 and 2 at 2.84 Å) [LiCl₆ octahedron, uneven bonds, angles 83 to 96°]", "Cu": "6 Cl (2 at 2.27, 2 at 2.33 and 2 at 2.77 Å) [CuCl₆ octahedron, uneven bonds, angles 83 to 93°]", "Mn": "6 Cl (2 at 2.27, 2 at 2.34 and 2 at 2.75 Å) [MnCl₆ octahedron, uneven bonds, angles 83 to 94°]", "Cl1": "1 Cu at 2.33 Å, 1 Mn at 2.34 Å (Cu–Cl–Mn 97°) and 1 Li at 2.84 Å", "Cl2": "1 Mn at 2.27 Å, 1 Li at 2.43 Å and 1 Cu at 2.77 Å", "Cl3": "1 Cu at 2.27 Å, 1 Li at 2.40 Å and 1 Mn at 2.75 Å"}, "shortest_distances_of_other_pairs_Å": {"Li–Cu": 3.34, "Li–Mn": 3.43, "Cu–Mn": 3.5}, "lowest_mixture_of_other_formulas": [{"formula": "LiMnCl4", "space_group": "P-1", "share_of_atoms": 0.667, "formation_energy_eV_per_atom": -1.53, "structure_is_from": "Alexandria"}, {"formula": "CuCl2", "space_group": "C2/m", "share_of_atoms": 0.333, "formation_energy_eV_per_atom": -0.739, "structure_is_from": "the Materials Project"}], "energy_above_that_mixture_meV_per_atom": 32}, "structure": {"cell": {"a": 6.191, "c": 10.266}, "sites": [["Li", "2a", 0, 0, 0], ["Cu", "2a", 0, 0, 0.325], ["Mn", "2a", 0, 0, 0.6662], ["Cl", "4c", 0.1759, 0.1759, 0.4952], ["Cl", "4c", 0.1834, 0.1834, 0.8222], ["Cl", "4c", 0.1865, 0.1865, 0.171]], "relaxed_in": "r²SCAN+U (U = 1.7 eV on Mn)", "before_relaxation": {"source": "a calculated one from the Alexandria database", "space_group": "P4_2nm", "cell": {"a": 6.5, "c": 10.192}, "sites": [["Li", "2a", 0, 0, 0], ["Cu", "2a", 0, 0, 0.3241], ["Mn", "2a", 0, 0, 0.6665], ["Cl", "4c", 0.1664, 0.1664, 0.4966], ["Cl", "4c", 0.1743, 0.1743, 0.8182], ["Cl", "4c", 0.1787, 0.1787, 0.1697]]}}, "notes_on_the_results": {"notes": ["Through its 6 Cl, Li shares edges with 1 Cu and 1 Mn, and corners with 4 Cu and 4 Mn. Through its 6 Cl, Cu shares edges with 1 Li and 1 Mn, and corners with 4 Li and 4 Mn. Through its 6 Cl, Mn shares edges with 1 Li and 1 Cu, and corners with 4 Li and 4 Cu.", "Occupations of the d shells' natural orbitals, out of 1 for each spin, with U = 1.7 eV on Mn: Mn, majority 1.00 × 3, 0.98, 0.65 and minority 0.25, 0.11, 0.06 × 2, 0.05.", "The electrons with a U may settle in several states, and this is the lowest that a search found in this cell.", "The band gap is indirect, from a point near k = (0.33, 0.14, 0) to Z. The least direct gap lies at M. Here k is in the reciprocal axes of the conventional cell.", "The crystal has moments on Cu, which has no U, and in our tests on such compounds the gap in r²SCAN+U was typically a third of HSE06's."]}, "run_times": {"relaxation_and_ground_state": ["The learned potential PET-OMat, first guess at the structure, which DFT may not use (18 atoms): 10 s on 4 vCPUs (AMD EPYC).", "r²SCAN+U single point, 13 runs (spin-polarised): from 16 s (18 atoms, 18 k-points, light settings) to 49 s (36 atoms, 16 k-points, light settings) on 4 vCPUs (Intel Xeon), summing to 8.1 min.", "r²SCAN+U single point, 9 runs (spin-polarised): from 20 s (36 atoms, 16 k-points, light settings) to 38 s (18 atoms, 100 k-points) on 16 vCPUs (Intel Xeon), summing to 4.0 min.", "r²SCAN+U search for the lowest filling of the orbitals, 2 runs (18 atoms, 8 k-points, spin-polarised, light settings): 40 to 56 s each on 4 vCPUs (Intel Xeon).", "r²SCAN+U relaxation, 3 runs (18 atoms, spin-polarised): from 24 s (75 k-points, 3 steps) to 53 s (75 k-points, 6 steps) on 16 vCPUs (Intel Xeon), summing to 1.8 min.", "r²SCAN+U single point with band energies, 4 runs (18 atoms, 100 k-points, spin-polarised): from 27 s (bands at 7 k-points) to 64 s (bands at 74 k-points) on 16 vCPUs (Intel Xeon), summing to 3.0 min.", "Together these used 3.0 vCPU-hours."]}}